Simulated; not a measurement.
{"formula": "Bi2Mo3O12", "space_group": "P2_1/c", "property": "the electronic and static permittivities, Born charges and optical vibrations at Γ", "method": {"name": "the dielectric response, starting from the crystal as relaxed in PBEsol", "program": "our DFT code", "run_in": "PBEsol", "as_run": ["Our DFT code calculated the response to a field and the vibrations at Γ by perturbation theory in PBEsol, for the relaxed crystal. The k-mesh may be coarse for the vibrations. It wasn't refined further, since a small error in their forces would change the static permittivity by under 4%."], "by_quantity": ["birefringence: PBEsol, of the electrons alone, at long wavelengths; in size", "refractive index: PBEsol, of the electrons alone, at long wavelengths"], "in_general": "Perturbation theory gives the electronic permittivity and, except in most magnets, the Born charges. Where it can't take the ground state's functional, another stands in. Harmonic vibrations give the ions' part. Against measurements, r²SCAN's electronic permittivity was typically 5% off (HSE06's 2%), at worst 31% high or 66% low, and the top frequency 3%. Across 120 crystals, r²SCAN's static permittivity was typically 4% off below 20, and 21% above. Our DFT code gives the electrons' response and force constants. A repeat uses VASP. Our own scripts take slopes where runs give only forces or Berry phases, impose symmetry and sum rules, find the modes, and apply Gonze and Lee's formulas."}, "caution": "Some of these results are doubtful; see the notes after them.", "structure": {"cell": {"a": 7.693, "b": 11.35, "c": 11.885, "beta": 114.56}, "sites": [["Bi", "4e", 0.0901, 0.1289, 0.4213], ["Bi", "4e", 0.2625, 0.6306, 0.7591], ["Mo", "4e", 0.0462, 0.6133, 0.4195], ["Mo", "4e", 0.2587, 0.1325, 0.7988], ["Mo", "4e", 0.4235, 0.6518, 0.1057], ["O", "4e", 0.0429, 0.209, 0.7988], ["O", "4e", 0.0615, 0.0525, 0.2395], ["O", "4e", 0.1251, 0.2115, 0.0763], ["O", "4e", 0.137, 0.5469, 0.5772], ["O", "4e", 0.1535, 0.0586, 0.656], ["O", "4e", 0.2219, 0.6954, 0.148], ["O", "4e", 0.2353, 0.7058, 0.4337], ["O", "4e", 0.2972, 0.56, 0.9761], ["O", "4e", 0.301, 0.0266, 0.9087], ["O", "4e", 0.3738, 0.2103, 0.4282], ["O", "4e", 0.4565, 0.0495, 0.2818], ["O", "4e", 0.4875, 0.185, 0.7958]], "relaxed_in": "PBEsol", "starting_structure": "a calculated one from the Materials Project"}, "values": {"electronic_permittivity": 5.72, "static_permittivity": 27.0, "refractive_index": 2.392, "birefringence": 0.159, "lowest_optical_vibration_at_Γ_in_cm⁻¹": 38, "highest_vibration_at_Γ_without_the_longitudinal_shift_in_cm⁻¹": 963, "highest_vibration_at_Γ_with_the_longitudinal_shift_in_cm⁻¹": 963}, "notes_on_the_results": {"notes": ["Our DFT code calculated the response to a field and the vibrations at Γ by perturbation theory in PBEsol, for the relaxed crystal. The k-mesh may be coarse for the vibrations. It wasn't refined further, since a small error in their forces would change the static permittivity by under 4%.", "Electronic permittivity ε∞, with the ions held: 5.41 along b, and from 5.57 to 6.18 in the plane of a and c, with a mean of 5.72. Well below the gap and above the vibrations, the mean gives a refractive index of 2.392, and the birefringence is 0.159.", "Born charges in e, as means over directions, with their range over an element's sites: Bi +5.37 to +5.60, Mo +5.13 to +6.13, O −2.89 to −1.33.", "Static permittivity, with the ions free and the cell held: 23.3 along b, and from 21.2 to 36.4 in the plane of a and c, with a mean of 27.0. Of the 21.2 that the ions add to the mean, 2.13 comes from the vibration at 94 cm⁻¹ (kinetic energy 57% Bi, 24% Mo and 19% O) and 1.99 from that at 93 cm⁻¹ (38% Mo, 37% O and 25% Bi). The lowest vibration that adds 0.1 or more is at 40 cm⁻¹ (58% Bi, 24% Mo and 19% O), and adds 0.30. The polar vibrations' mean frequency, weighted by what each adds and taken over inverse squares, is 102 cm⁻¹.", "Optical vibrations at Γ, without the longitudinal shift, run from 38 to 963 cm⁻¹, and number 201. The lowest one's kinetic energy is 64% Bi, 20% Mo and 16% O, and the highest one's 87% O and 13% Mo. With the field that a long polar wave brings, the polar vibrations reach 961 cm⁻¹ at most, so the highest frequency is still the 963 of one that isn't polar."]}, "run_times": {"this_calculation": ["Our DFT code, PBEsol DFPT Γ-point phonons, permittivity and Born charges with their ground state (68 atoms, 20 k-points, further k-points of its own for the field's response): 8.0 min on 16 vCPUs (AMD EPYC)."]}}